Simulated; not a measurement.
{"guest": "Hf", "face": "NbSi₂(10-12)", "about": "Hf in place of Si, from the face inwards. That bears on whether it gathers at the face of a growing film of NbSi2, or is buried in it. The face was cut from the crystal with a = 4.81, c = 6.61 Å, with Si outermost.", "method": "Plane-wave PAW DFT in VASP 6.6.1, with its usual datasets at 450 eV. rev-vdW-DF2 made the structures, from the proposals of the learned potential PET-MAD. RPBE, BEEF-vdW and r²SCAN+rVV10 are single points on those, with all lengths scaled to each one's own lattice. The face is an ideal one, in a small cell with no other defect, and energies are electronic unless they say otherwise. The slab is Nb24Si52, 10.2 Å thick with its lowest 24 atoms held, in a cell of 1.02 nm² by 23.9 Å. Its k-mesh is 2×2 shifted for structures and 4×3 shifted for energies, which are extrapolated from a Gaussian smearing of 0.2 eV, and have a dipole correction. The slab's runs have no spin, and each state was tested for a magnet from one start in rev-vdW-DF2. As the clean slab relaxed, an atom moved by 0.39 Å from the ideal cut. Against rev-vdW-DF2's, lengths are +0.5% in RPBE, +0.0% in BEEF-vdW, -0.4% in r²SCAN+rVV10. The guest is counted from solid Hf, and the atom that it replaces from solid Si, which needn't be in equilibrium with this compound.", "search": "One Si atom was replaced in each of 4 of its planes. At each site, PET-MAD relaxed 32 starts up to 1.5 Å off the site, and DFT the lowest one or two that stayed within 2.4 Å of it and left the other atoms on theirs. Any structure in which whole planes of the film had slid was set aside, even if lower, since these values are for the unfaulted film. The guest may be lower between the atoms, on top of the face, or where a neighbour has filled the site, none of which is sought here, and nor is any barrier.", "known_errors": ["Our check against measurements, mostly quoted ones, had only lone atoms in pure metals, with no halogen and only two on a lattice site. It added the interstitials' zero-point energies. For the deepest H's energy against the enthalpy of solution in the bulk, in 14 cases (H), rev-vdW-DF2 was off by a mean 0.11 eV (24% of their mean size), and by 21% in the changes between them, which met our mark. The first figure is 42% in RPBE, 52% in BEEF-vdW and 23% in r²SCAN+rVV10. For the face's state against the deepest, beside the enthalpy of segregation, in 15 cases (C, S, Si and H), rev-vdW-DF2 was off by a mean 0.29 eV (23% of their mean size), and by 56% in the changes between them, which missed our mark. The first figure is 25% in RPBE, 25% in BEEF-vdW and 30% in r²SCAN+rVV10. Those on a lattice site were off by 0.70 eV (50%) and 0.75 eV (79%), against measurements that we had marked beforehand as weak.", "In random samples, the differences between a case's states and tops moved by a mean 0.01 eV (1% of their mean size) and at most 0.10 eV, in 174 cases, with two more k-points each way in rev-vdW-DF2. Lone atoms' formation energies then moved by a mean 0.01 eV (1% of their mean size) and at most 0.14 eV, in 171 cases. The Bader charges' grid wasn't tested.", "Our DFT code, a second code with its own datasets, differed on the energies between states and tops by a mean 0.02 eV (1% of their mean size) and at most 0.14 eV, in 122 cases, and in r²SCAN+rVV10 by a mean 0.02 eV (1% of their mean size) and at most 0.15 eV, in 122 cases. It didn't repeat the formation energies.", "On lattice sites, a larger slab moved those differences in rev-vdW-DF2 by a mean 0.11 eV (13% of their mean size) and at most 0.53 eV, in 18 cases, and the formation energies by a mean 0.09 eV (5% of their mean size) and at most 0.59 eV, in 20 cases.", "Between the atoms, a larger slab moved those differences in rev-vdW-DF2 by a mean 0.08 eV (4% of their mean size) and at most 0.37 eV, in 9 cases, and the formation energies by a mean 0.05 eV (4% of their mean size) and at most 0.20 eV, in 9 cases.", "With three times the starts, on the same potential, 1 of 119 states and 1 of 15 tops were new or over 0.05 eV lower."], "sites": [{"site_under_the_outermost_atoms_Å": 0.0, "the_guest_lies": "in the site", "formation_energy_eV": {"rev-vdW-DF2": 1.16, "RPBE": 1.18, "BEEF-vdW": 1.19, "r²SCAN+rVV10": 1.32, "range": "0.16 eV, 13% of their mean size", "signs": "agree"}, "energy_over_that_at_4.1_Å_eV": {"rev-vdW-DF2": -0.28, "RPBE": -0.33, "BEEF-vdW": -0.33, "r²SCAN+rVV10": -0.17, "range": "0.16 eV, 58% of their mean size", "signs": "agree"}, "in_rev-vdW-DF2": {"move_off_the_site_Å": 0.59, "height_over_the_clean_face's_outermost_atoms_Å": 0.38, "nearest_neighbours_Å": {"Si": [2.63, 2.86, 2.91], "Nb": [2.74, 2.81, 3.16]}, "bader_charge_e": 0.72, "largest_move_of_a_film_atom_Å": 0.15, "it_and_its_neighbours_Å": "Hf 0.00 0.00 0.38; Si -0.93 -0.60 -2.00; Nb 1.48 -1.66 -1.22; Nb -2.20 1.31 -0.78; Si -0.89 -2.63 -0.33; Si 0.24 2.36 -1.30; Nb 2.66 1.28 -0.75"}}, {"site_under_the_outermost_atoms_Å": 0.4, "the_guest_lies": "in the site", "formation_energy_eV": {"rev-vdW-DF2": 0.93, "RPBE": 0.91, "BEEF-vdW": 0.92, "r²SCAN+rVV10": 0.98, "range": "0.07 eV, 7% of their mean size", "signs": "agree"}, "energy_over_that_at_4.1_Å_eV": {"rev-vdW-DF2": -0.52, "RPBE": -0.6, "BEEF-vdW": -0.59, "r²SCAN+rVV10": -0.5, "range": "0.10 eV, 18% of their mean size", "signs": "agree"}, "in_rev-vdW-DF2": {"move_off_the_site_Å": 0.39, "height_over_the_clean_face's_outermost_atoms_Å": -0.02, "nearest_neighbours_Å": {"Si": [2.72, 2.73, 3.06, 3.06], "Nb": [2.79, 2.97, 2.98]}, "bader_charge_e": 0.82, "largest_move_of_a_film_atom_Å": 0.3, "it_and_its_neighbours_Å": "Hf 0.00 0.00 -0.02; Si -0.13 1.90 -1.97; Si 1.02 -1.01 -2.35; Nb 2.33 0.93 -1.25; Nb -2.56 0.92 -1.21; Nb -1.40 -2.13 -1.56; Si 1.07 2.86 0.02; Si 1.02 -2.83 -0.55"}}, {"site_under_the_outermost_atoms_Å": 1.9, "the_guest_lies": "in the site", "formation_energy_eV": {"rev-vdW-DF2": 1.55, "RPBE": 1.62, "BEEF-vdW": 1.59, "r²SCAN+rVV10": 1.55, "range": "0.07 eV, 4% of their mean size", "signs": "agree"}, "energy_over_that_at_4.1_Å_eV": {"rev-vdW-DF2": 0.11, "RPBE": 0.1, "BEEF-vdW": 0.08, "r²SCAN+rVV10": 0.07, "range": "0.04 eV, of values near zero", "signs": "agree"}, "in_rev-vdW-DF2": {"move_off_the_site_Å": 0.11, "height_over_the_clean_face's_outermost_atoms_Å": -1.9, "nearest_neighbours_Å": {"Nb": [2.7, 2.79, 2.82, 2.83, 2.91], "Si": [2.71, 2.73, 2.75, 2.8, 2.83, 3.17, 3.18]}, "bader_charge_e": 1.0, "largest_move_of_a_film_atom_Å": 0.58, "it_and_its_neighbours_Å": "Hf 0.00 0.00 -1.90; Nb -1.26 1.99 -0.57; Si 1.25 1.11 0.24; Si -1.24 -1.99 -3.29; Si 0.04 -2.22 -0.27; Nb 1.22 -0.90 -4.23; Si 2.37 1.10 -2.91; Nb 2.46 -1.10 -1.04; Nb -2.46 -1.16 -1.13; Si -2.44 1.12 -2.80; Nb -0.04 2.22 -3.77; Si 1.15 2.92 -1.45; Si 1.13 -2.92 -2.41"}}, {"site_under_the_outermost_atoms_Å": 4.1, "the_guest_lies": "in the site", "formation_energy_eV": {"rev-vdW-DF2": 1.45, "RPBE": 1.51, "BEEF-vdW": 1.51, "r²SCAN+rVV10": 1.48, "range": "0.06 eV, 4% of their mean size", "signs": "agree"}, "in_rev-vdW-DF2": {"move_off_the_site_Å": 0.16, "height_over_the_clean_face's_outermost_atoms_Å": -4.01, "nearest_neighbours_Å": {"Si": [2.71, 2.72, 2.75, 2.81, 2.81, 3.17, 3.21, 3.22], "Nb": [2.79, 2.79, 2.83, 2.84, 2.9]}, "bader_charge_e": 1.06, "largest_move_of_a_film_atom_Å": 0.32, "it_and_its_neighbours_Å": "Hf 0.00 0.00 -4.01; Si 0.08 2.59 -3.20; Si 1.27 -1.88 -5.50; Si -0.05 -2.14 -2.29; Nb 0.02 0.33 -1.24; Nb -1.20 -0.84 -6.38; Si -2.42 1.05 -4.97; Si 2.41 1.10 -4.97; Nb 2.48 -1.13 -3.25; Nb -2.48 -1.10 -3.19; Nb 0.03 2.24 -5.85; Si -2.31 1.37 -2.31; Si -1.16 -2.95 -4.54; Si 2.38 1.34 -2.29"}}], "run_times": ["rev-vdW-DF2 single points on a crystal at several volumes in VASP, 3 runs (2 to 9 atoms): 280 to 774 s each on 16 vCPUs (AMD EPYC, Intel Xeon).", "RPBE single points on a crystal at several volumes in VASP, 3 runs (2 to 9 atoms): 23 to 153 s each on 16 vCPUs (AMD EPYC).", "BEEF-vdW single points on a crystal at several volumes in VASP, 3 runs (2 to 9 atoms): 395 to 795 s each on 16 vCPUs (AMD EPYC).", "r²SCAN+rVV10 single points on a crystal at several volumes in VASP, 3 runs (2 to 9 atoms): 334 to 637 s each on 16 vCPUs (AMD EPYC, Intel Xeon).", "a search with the learned potential PET-MAD, 5 runs (76 atoms): 44 to 95 s each on 16 vCPUs (AMD EPYC, Intel Xeon).", "rev-vdW-DF2 relaxation of a slab in VASP, with the learned potential PET-MAD choosing the steps, 6 runs (76 atoms): 619 to 1,550 s each on 16 vCPUs (AMD EPYC, Intel Xeon).", "rev-vdW-DF2 single point on a slab in VASP, with Bader's charges by critic2, 5 runs (76 atoms): 550 to 754 s each on 16 vCPUs (AMD EPYC, Intel Xeon).", "RPBE, BEEF-vdW and r²SCAN+rVV10 single points on a slab in VASP, 5 runs (76 atoms): 3,508 to 5,394 s each on 16 vCPUs (AMD EPYC, Intel Xeon).", "rev-vdW-DF2 test for spin in VASP, 5 runs (76 atoms): 903 to 1,264 s each on 16 vCPUs (AMD EPYC, Intel Xeon)."]}